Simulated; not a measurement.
{"formula": "ErPdBi", "space_group": "F-43m", "property": "the elastic constants, and the bulk, shear and Young's moduli", "method": {"name": "small strains, starting from the crystal as relaxed in optB88-vdW", "program": "VASP 6.6.1", "run_in": "optB88-vdW", "as_run": ["VASP strained the relaxed crystal, in optB88-vdW."], "in_general": "The cell is strained slightly along each independent direction, its atoms are relaxed, and the elastic constants are read from the stresses, in the ground state's own method and magnetic order. The moduli are Hill's means for a dense polycrystal at 0 K. They say how a perfect crystal gives at first, and nothing of when it yields or breaks. Our DFT code, VASP or ABINIT gives the forces and stresses, and our own scripts fit the constants to them. Outside our DFT code they also relax the atoms, and they correct VASP's stress for its cutoff.", "caveats": ["Our PAW files hold the 4f electrons of Er in the core, as those of a trivalent ion, so its 4f moments and levels are left out unless a method treats that shell by name."]}, "notes": ["VASP strained the relaxed crystal, in optB88-vdW."], "values": {"bulk_modulus_in_GPa": 85, "shear_modulus_in_GPa": 37, "Young's_modulus_in_GPa": 97}, "structure": {"cell": {"a": 6.673}, "sites": [["Er", "4a", 0, 0, 0], ["Pd", "4c", 0.25, 0.25, 0.25], ["Bi", "4b", 0.5, 0.5, 0.5]], "relaxed_in": "optB88-vdW", "starting_structure": "a calculated one from the Materials Project"}, "notes_on_the_results": {"notes": ["Elastic constants in GPa (atoms relaxed under strains of about 2%): C₁₁ = 130, C₁₂ = 62.1, C₄₄ = 39.2.", "A polycrystal, by Hill's mean: bulk modulus 84.8 GPa, shear modulus 37.0 GPa, Young's modulus 97.0 GPa, Poisson's ratio 0.31."]}, "run_times": {"this_calculation": ["The learned potential PET-OMat, finite-difference Hessian to precondition DFT's relaxation, 2 runs (3 atoms): 11 to 13 s each on 4 vCPUs (AMD EPYC).", "VASP, optB88-vdW relaxation in a fixed cell for the elastic constants, 2 runs (3 atoms, 16×16×16 k-mesh): 5.8 min (2 steps) and 6.0 min (3 steps) on 16 vCPUs.", "Together these used 3.2 vCPU-hours."]}}